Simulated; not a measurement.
{"material": "GaN with Mg on 16.7% of the cation sites and Ti on 16.7% of the cation sites, stress-free", "wanted": "its permittivity, stiffness and piezoelectric constants", "series": ["GaN with n Mg on cation sites and n Ti on cation sites, in a cell of 48 formula units, stress-free: the number n changes", "GaN with 8 X on cation sites and 8 Ti on cation sites, in a cell of 48 formula units, stress-free: the element X changes", "GaN with 8 Mg on cation sites and 8 X on cation sites, in a cell of 48 formula units, stress-free: the element X changes"], "method": "Plane-wave PAW DFT in our DFT code, at 0 K, in a neutral periodic cell of 48 formula units, Ga32Mg8Ti8N48, with a smooth cutoff centred at 570 eV (510 in HSE06). Structures were searched with the learned potential PET-MAD, and relaxed on the forces of r²SCAN+rVV10. The cations are in one fixed quasi-random arrangement. The cell's a and c are relaxed, and it keeps its hexagonal shape. Values in r²SCAN, PBEsol, LDA and HSE06 are each relaxed again in that functional, on its own lattice. Gaps are between the last filled and the first empty level on four k-points that include Γ, after a search for lower electronic states. Optical permittivities and Born charges are by perturbation theory, on k-points that our DFT code refines. The ions' harmonic response, the stiffness and the Berry phases are by finite differences on a shifted 2×2×2 k-mesh, and in HSE06 on those four points.", "definitions": "Permittivities are relative and at fixed strain, stiffnesses are at fixed field, and piezoelectric constants are the proper ones. All are those of one domain, with no part from moving walls, hopping defects or a change of phase. Axis 3 is c, from a cation to the anion that it bonds along c, and the tensors are averaged about it. d33f = e33/C33 and e31f = e31 − e33·C13/C33 are a clamped film's, kt² = e33²/(e33² + ε₀·ε33·C33), and the sound speed is the longitudinal one at open circuit. The effective polar frequency is that at which one vibration with all the Born charges' strength would give the ions' part of the permittivity. The shifts are means along axis 3, for a field or a strain along it, and linearity is tested only there. Coordinations are Hoppe's effective ones.", "known_errors": ["Mean errors of r²SCAN+rVV10 against measurements at room temperature, with marks that were set beforehand: undoped wurtzites' stiffness, 5% on 15 values (mark 10%); undoped wurtzites' piezoelectric constants, 17% on 6 values (mark 20%); undoped wurtzites' static permittivity, 8% on 5 values (mark 15%); d33 in wurtzite alloys other than AlScN, 57% on 4 values (mark 30%), which misses; their gain in d33, 37% on 6 changes with doping (mark 50%); wurtzites' optical permittivity, 12% on 11 values (mark 10%) and 37% on 5 changes with doping (mark 50%), which misses.", "For GaN alone, the sizes were off by these amounts: static permittivity +0 to +1% (2 values); stiffness −2 to +5% (5 values); optical permittivity +1% (1 value).", "Most alloys' measured values are films' or resonators', and laboratories differ by up to about half, so that error may not all be the method's. Strained films, GaN's piezoelectric constants and hosts other than AlN, GaN and ZnO weren't checked against measurements.", "Against denser k-meshes, in three alloys, the semilocal permittivities, stiffnesses and e33 moved by 0.2% at most, and the shears' e by under 2%.", "In 8 polar cells VASP, along our DFT code's patterns of shifts, differed on average by 12.6% in the ions' part of ε33, 1.2% in e33 and 0.3% in C33.", "In 12 nitride alloys, the standard deviation between two or three quasi-random arrangements was 0 to 8% in e33, 1 to 12% in d33f and 0 to 5% in ε33."], "phases": {"wurtzite": {"static_permittivity_33": {"r²SCAN+rVV10": 12.48, "r²SCAN": 12.58, "PBEsol": 13.41, "LDA": 12.98, "HSE06": 12.21}, "static_permittivity_11": {"r²SCAN+rVV10": 10.78, "r²SCAN": 10.85, "PBEsol": 11.51, "LDA": 11.16, "HSE06": 10.51}, "optical_permittivity_33": {"r²SCAN+rVV10": 6.02, "r²SCAN": 6.0, "PBEsol": 6.61, "LDA": 6.5, "HSE06": 5.56}, "optical_permittivity_11": {"r²SCAN+rVV10": 5.79, "r²SCAN": 5.77, "PBEsol": 6.33, "LDA": 6.22, "HSE06": 5.39}, "e33_C_per_m2": {"r²SCAN+rVV10": 1.15, "r²SCAN": 1.07, "PBEsol": 1.14, "LDA": 1.23, "HSE06": 1.08}, "e31_C_per_m2": {"r²SCAN+rVV10": -0.44, "r²SCAN": -0.4, "PBEsol": -0.44, "LDA": -0.48, "HSE06": -0.4}, "e15_C_per_m2": {"r²SCAN+rVV10": -0.24, "r²SCAN": -0.21, "PBEsol": -0.24, "LDA": -0.26, "HSE06": -0.21}, "d33_pm_per_V": {"r²SCAN+rVV10": 5.9, "r²SCAN": 5.4, "PBEsol": 6.3, "LDA": 6.5, "HSE06": 5.3}, "d31_pm_per_V": {"r²SCAN+rVV10": -2.5, "r²SCAN": -2.3, "PBEsol": -2.7, "LDA": -2.8, "HSE06": -2.2}, "d15_pm_per_V": {"r²SCAN+rVV10": -2.9, "r²SCAN": -2.6, "PBEsol": -3.2, "LDA": -3.3, "HSE06": -2.5}, "d33f_pm_per_V": {"r²SCAN+rVV10": 3.96, "r²SCAN": 3.71, "PBEsol": 4.17, "LDA": 4.24, "HSE06": 3.69}, "e31f_C_per_m2": {"r²SCAN+rVV10": -0.88, "r²SCAN": -0.8, "PBEsol": -0.89, "LDA": -0.97, "HSE06": -0.8}, "thickness_coupling_kt2_percent": {"r²SCAN+rVV10": 4.0, "r²SCAN": 3.4, "PBEsol": 3.9, "LDA": 4.3, "HSE06": 3.5}, "C33_GPa": {"r²SCAN+rVV10": 291, "r²SCAN": 290, "PBEsol": 274, "LDA": 290, "HSE06": 292}, "C11_GPa": {"r²SCAN+rVV10": 304, "r²SCAN": 302, "PBEsol": 286, "LDA": 303, "HSE06": 308}, "C12_GPa": {"r²SCAN+rVV10": 133, "r²SCAN": 129, "PBEsol": 127, "LDA": 137, "HSE06": 131}, "C13_GPa": {"r²SCAN+rVV10": 111, "r²SCAN": 107, "PBEsol": 106, "LDA": 115, "HSE06": 108}, "C44_GPa": {"r²SCAN+rVV10": 81, "r²SCAN": 82, "PBEsol": 75, "LDA": 78, "HSE06": 84}, "sound_speed_along_c_km_per_s": {"r²SCAN+rVV10": 7.67, "r²SCAN": 7.65, "PBEsol": 7.45, "LDA": 7.58, "HSE06": 7.69}, "gap_eV": {"r²SCAN+rVV10": 1.85, "r²SCAN": 1.86, "PBEsol": 1.57, "LDA": 1.53, "HSE06": 2.86}, "lattice_constants_A": {"r²SCAN+rVV10": [3.229, 5.176], "r²SCAN": [3.235, 5.188], "PBEsol": [3.233, 5.184], "LDA": [3.203, 5.137], "HSE06": [3.234, 5.18]}, "what_explains_them_in_r²SCAN+rVV10": {"c_over_a": 1.603, "mean_u": 0.3807, "least_and_most_buckling_of_a_column_A": [0.53, 0.68], "volume_per_cation_site_A3": 23.37, "density_g_per_cm3": 5.153, "by_element": {"Ga": {"coordination": 3.9, "bond_A": 1.947, "bader_charge_e": 1.65, "born_charge_11_33_e": [2.73, 2.84], "shift_against_N_pm_per_MV_per_cm": 0.28, "shift_against_N_pm_per_percent_of_strain": 0.87}, "Mg": {"coordination": 3.9, "bond_A": 2.053, "bader_charge_e": 1.7, "born_charge_11_33_e": [1.91, 2.08], "shift_against_N_pm_per_MV_per_cm": 0.3, "shift_against_N_pm_per_percent_of_strain": 1.35}, "Ti": {"coordination": 3.9, "bond_A": 1.924, "bader_charge_e": 2.04, "born_charge_11_33_e": [3.51, 3.79], "shift_against_N_pm_per_MV_per_cm": 0.27, "shift_against_N_pm_per_percent_of_strain": 1.45}, "N": {"coordination": 3.9, "bond_A": 1.957, "bader_charge_e": -1.73, "born_charge_11_33_e": [-2.72, -2.87]}}, "effective_polar_frequency_11_33_per_cm": [544, 502], "ions'_part_of_the_permittivity_33": {"linear": 6.46, "between fields of ±1 MV/cm": 6.46}, "with_the_ions_clamped": {"e33_C_per_m2": -0.89, "C33_GPa": 398}, "ions'_part_of_e33_C_per_m2": {"linear": 2.04, "between strains of ±0.5%": 2.04}}}}, "changes": {"from": "GaN, stress-free", "the wurtzite phase's static permittivity along c": {"r²SCAN+rVV10": 1.94, "r²SCAN": 1.95, "PBEsol": 2.22, "LDA": 2.28, "HSE06": 1.93, "methods_agree_on_the_sign": "yes"}, "the wurtzite phase's e33, in C/m²": {"r²SCAN+rVV10": 0.36, "r²SCAN": 0.34, "PBEsol": 0.39, "LDA": 0.42, "HSE06": 0.31, "methods_agree_on_the_sign": "yes"}, "the wurtzite phase's d33 with its plane clamped, in pm/V": {"r²SCAN+rVV10": 2.0, "r²SCAN": 1.89, "PBEsol": 2.21, "LDA": 2.26, "HSE06": 1.77, "methods_agree_on_the_sign": "yes"}, "the wurtzite phase's thickness coupling kt², in %": {"r²SCAN+rVV10": 2.4, "r²SCAN": 2.0, "PBEsol": 2.4, "LDA": 2.6, "HSE06": 1.9, "methods_agree_on_the_sign": "yes"}, "the wurtzite phase's C33, in GPa": {"r²SCAN+rVV10": -113, "r²SCAN": -109, "PBEsol": -108, "LDA": -119, "HSE06": -109, "methods_agree_on_the_sign": "yes"}}, "r²SCAN+rVV10_structure_of_the_wurtzite_phase": {"cell_A": [[9.687, 0.0, 0.0], [0.0, 11.185, 0.0], [0.0, 0.0, 10.352]], "fractional_positions": {"Ga": "0.9958 0.9998 0.9987; 0.1683 0.2458 0.0031; 0.0042 0.1635 0.2512; 0.9972 0.0015 0.5037; 0.1677 0.2488 0.5042; 0.0010 0.1677 0.7501; 0.1655 0.4136 0.7464; 0.9941 0.6686 0.2534; 0.1659 0.9230 0.2513; 0.0003 0.4980 0.5057; 0.9957 0.6672 0.7450; 0.1673 0.9201 0.7484; 0.3302 0.1645 0.2532; 0.5005 0.4119 0.2543; 0.5006 0.2456 0.5060; 0.3341 0.5008 0.0017; 0.5037 0.7517 0.9922; 0.5023 0.9240 0.2537; 0.5083 0.7562 0.5041; 0.4995 0.9145 0.7520; 0.8344 0.2457 0.9972; 0.6656 0.1628 0.2528; 0.6666 0.9996 0.5032; 0.8338 0.2451 0.5027; 0.6650 0.1665 0.7472; 0.8312 0.4147 0.7467; 0.6631 0.4994 0.9957; 0.8307 0.9216 0.2533; 0.6693 0.4993 0.5044; 0.8323 0.7545 0.5042; 0.6677 0.6666 0.7505; 0.8345 0.9207 0.7542", "Mg": "0.1680 0.4128 0.2494; 0.3363 0.9987 0.9961; 0.3354 0.0009 0.5012; 0.3353 0.1640 0.7473; 0.5014 0.4156 0.7458; 0.3339 0.6699 0.7479; 0.6671 0.9995 0.9958; 0.8293 0.7544 0.9953", "Ti": "0.9993 0.4989 0.9953; 0.1637 0.7511 0.9985; 0.1634 0.7521 0.4985; 0.4993 0.2515 0.9983; 0.3360 0.6683 0.2432; 0.3314 0.4982 0.4997; 0.8348 0.4134 0.2480; 0.6691 0.6670 0.2488", "N": "0.9982 0.9989 0.1899; 0.1652 0.2425 0.1885; 0.0003 0.1664 0.4393; 0.1662 0.4201 0.4470; 0.0006 0.0028 0.6897; 0.1586 0.2529 0.6897; 0.0019 0.1680 0.9402; 0.1657 0.4181 0.9433; 0.9906 0.5042 0.1839; 0.1633 0.7487 0.1917; 0.9977 0.6645 0.4417; 0.1543 0.9095 0.4386; 0.9979 0.5002 0.6933; 0.1550 0.7530 0.6799; 0.0068 0.6592 0.9369; 0.1578 0.9080 0.9401; 0.3332 0.9978 0.1988; 0.5010 0.2498 0.1907; 0.3329 0.1764 0.4386; 0.5030 0.4183 0.4418; 0.3328 0.9896 0.6962; 0.5083 0.2467 0.6866; 0.3378 0.1775 0.9478; 0.4966 0.4181 0.9494; 0.3431 0.5064 0.1942; 0.5034 0.7492 0.1926; 0.3343 0.6686 0.4334; 0.5096 0.9130 0.4380; 0.3235 0.4981 0.6777; 0.5097 0.7491 0.6858; 0.3279 0.6679 0.9535; 0.5020 0.9076 0.9365; 0.6677 0.0015 0.1949; 0.8343 0.2508 0.1901; 0.6687 0.1670 0.4394; 0.8361 0.4150 0.4346; 0.6689 0.0000 0.6905; 0.8348 0.2501 0.6900; 0.6659 0.1781 0.9377; 0.8340 0.4166 0.9414; 0.6696 0.4976 0.1925; 0.8295 0.7505 0.1994; 0.6709 0.6646 0.4344; 0.8344 0.9174 0.4421; 0.6767 0.5043 0.6873; 0.8334 0.7521 0.6913; 0.6608 0.6593 0.9398; 0.8410 0.9216 0.9358"}}, "run_times": ["one phase's search with PET-MAD, and its r²SCAN+rVV10 relaxations in our DFT code, 2 runs (96 atoms): 184 to 188 s each on 8 vCPUs (AMD EPYC).", "r²SCAN+rVV10 relaxations and responses to fields and strains, for 1 phase, in our DFT code (96 atoms): 110 s on one H200.", "the phases relaxed again in r²SCAN, in our DFT code, with steps from PET-MAD (96 atoms): 108 s on 8 vCPUs (AMD EPYC).", "r²SCAN relaxations and responses to fields and strains, for 1 phase, in our DFT code (96 atoms): 68 s on one H200.", "the phases relaxed again in PBEsol, in our DFT code, with steps from PET-MAD (96 atoms): 46 s on 8 vCPUs (AMD EPYC).", "PBEsol relaxations and responses to fields and strains, for 1 phase, in our DFT code (96 atoms): 78 s on one H200.", "the phases relaxed again in LDA, in our DFT code, with steps from PET-MAD (96 atoms): 58 s on 8 vCPUs (AMD EPYC).", "LDA relaxations and responses to fields and strains, for 1 phase, in our DFT code (96 atoms): 60 s on one H200.", "HSE06 relaxations and responses to fields and strains, for 1 phase, in our DFT code (96 atoms): 189 s on one H200."]}